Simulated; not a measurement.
{"material": "amorphous Sc₀.₈B₀.₂O₁.₅ on GaN", "family": "amorphous insulators on GaN and silicon carbide", "design": {"channel": "GaN", "host": "Sc", "guest": "B", "share": 0.2, "nitrogen": 0}, "what": "one periodic stack of amorphous Sc₀.₈B₀.₂O₁.₅ and GaN(0001), with two interfaces", "formula": "Ga120Sc37B9H18N120O78", "method": "Quenched from the melt with the learned potential PET-MAD, and partly relaxed in r²SCAN with the channel's inner planes held. The barriers use this stack's line-up, HSE06 edges for the channel, and dielectric-dependent PBE0 edges for the vibrating glass. The channel is two mirrored halves, whose backs are capped with hydrogen and face each other across a gap.", "check_against_measurements": {"summary": "Barriers for holes were compared with 18 photoemission values from three groups, mostly of simple oxides on GaN. A change of insulator within one group's values was 0.63 eV off, against 1.03 eV for predicting no change, but among the metal oxides alone it was hardly better than predicting no change. Barriers for electrons failed the same check (1.6 eV off, no better than no change), and oxynitrides, the interface's own dipole and the other properties are unchecked.", "properties": {"barrier for holes": {"bar": "missed, with an error in a change of 0.63 eV, where 0.5 was allowed and predicting no change gives 1.03", "least_change_taken_as_resolved": "0.65 eV"}}, "failed": {"barrier for electrons": "an error in a change of 1.63 eV, against a bar of 0.50 and 1.60 for predicting no change"}}, "known_limit": "Against 12 measured cases on GaN and SiC, ten of this method's conduction edges were within about 0.8 eV, as often high as low. MgO's was about 3 eV too low, and that of an oxide of Al and Ti 1.5 eV too high. So a change in the barrier for electrons between insulators was no better than predicting none.", "caveats": ["By our own rule, a cell is partly crystallised if its cations' strongest Bragg peak is over half a perfect crystal's. Glassy ones have 0.15 to 0.4 of it, and some lie between.", "The hybrid's gaps of these glasses can miss those of real films by about 2 eV either way. Silica's is 9.9 eV against a measured 8.9 (Afanas'ev and Stesmans, 2000), and MgO's barriers on GaN are 2.3 eV for holes and 0.1 for electrons, against a measured 1.2 and 2.8 (Supardan and colleagues, 2019)."], "quench_ps": 13.8, "partly_crystallised": false, "strongest_bragg_peak_of_the_cations": 0.344, "barriers_ev": {"electrons": 1.96, "holes": 1.318}, "r2scan_gap_at_one_k_point_ev": 2.269, "largest_force_left_ev_angstrom": 0.075, "structure_from_learned_potential": {"lattice_angstrom": [[9.567, 5.524, 0.0], [-9.567, 5.524, 0.0], [0.0, 0.0, 46.594]], "sites_fractional": [["Ga", 0.0013, 0.4966, 0.6009], ["Ga", 0.1674, 0.8326, 0.6011], ["Ga", 0.0045, 0.0016, 0.6028], ["Ga", 0.172, 0.3341, 0.6012], ["Ga", 0.3373, 0.6647, 0.6032], ["Ga", 0.3364, 0.1658, 0.6035], ["Ga", 0.5, 0.4955, 0.6032], ["Ga", 0.6709, 0.8341, 0.6034], ["Ga", 0.5039, 0.9969, 0.6015], ["Ga", 0.6674, 0.3329, 0.6007], ["Ga", 0.8435, 0.6713, 0.6004], ["Ga", 0.8376, 0.1639, 0.6009], ["N", 0.1703, 0.6662, 0.5892], ["N", 0.3363, 0.9981, 0.5891], ["N", 0.172, 0.1666, 0.5888], ["N", 0.3382, 0.5015, 0.5879], ["N", 0.5032, 0.8312, 0.5886], ["N", 0.5006, 0.3306, 0.5881], ["N", 0.6702, 0.6652, 0.5904], ["N", 0.8356, 0.9975, 0.588], ["N", 0.6693, 0.1655, 0.5886], ["N", 0.8344, 0.4996, 0.5877], ["N", 0.0058, 0.8375, 0.5872], ["N", 0.0024, 0.3304, 0.5874], ["Ga", 0.1677, 0.6667, 0.5467], ["Ga", 0.3338, 0.0002, 0.5467], ["Ga", 0.1674, 0.1664, 0.5468], ["Ga", 0.334, 0.5004, 0.5464], ["Ga", 0.5004, 0.8326, 0.5467], ["Ga", 0.4995, 0.333, 0.5464], ["Ga", 0.6665, 0.6664, 0.5472], ["Ga", 0.8336, 0.9993, 0.5464], ["Ga", 0.6671, 0.1664, 0.5463], ["Ga", 0.8334, 0.4998, 0.546], ["Ga", 0.0009, 0.8345, 0.5459], ["Ga", 0.0004, 0.3327, 0.546], ["N", 0.0, 0.5, 0.5327], ["N", 0.1667, 0.8333, 0.5327], ["N", 0.0, 0.0, 0.5327], ["N", 0.1667, 0.3333, 0.5327], ["N", 0.3333, 0.6667, 0.5327], ["N", 0.3333, 0.1667, 0.5327], ["N", 0.5, 0.5, 0.5327], ["N", 0.6667, 0.8333, 0.5327], ["N", 0.5, 0.0, 0.5327], ["N", 0.6667, 0.3333, 0.5327], ["N", 0.8333, 0.6667, 0.5327], ["N", 0.8333, 0.1667, 0.5327], ["Ga", 0.0, 0.5, 0.4907], ["Ga", 0.1667, 0.8333, 0.4907], ["Ga", 0.0, 0.0, 0.4907], ["Ga", 0.1667, 0.3333, 0.4907], ["Ga", 0.3333, 0.6667, 0.4907], ["Ga", 0.3333, 0.1667, 0.4907], ["Ga", 0.5, 0.5, 0.4907], ["Ga", 0.6667, 0.8333, 0.4907], ["Ga", 0.5, 0.0, 0.4907], ["Ga", 0.6667, 0.3333, 0.4907], ["Ga", 0.8333, 0.6667, 0.4907], ["Ga", 0.8333, 0.1667, 0.4907], ["N", 0.1667, 0.6667, 0.4769], ["N", 0.3333, 1.0, 0.4769], ["N", 0.1667, 0.1667, 0.4769], ["N", 0.3333, 0.5, 0.4769], ["N", 0.5, 0.8333, 0.4769], ["N", 0.5, 0.3333, 0.4769], ["N", 0.6667, 0.6667, 0.4769], ["N", 0.8333, 1.0, 0.4769], ["N", 0.6667, 0.1667, 0.4769], ["N", 0.8333, 0.5, 0.4769], ["N", 0.0, 0.8333, 0.4769], ["N", 1.0, 0.3333, 0.4769], ["Ga", 0.1667, 0.6667, 0.4349], ["Ga", 0.3333, 1.0, 0.4349], ["Ga", 0.1667, 0.1667, 0.4349], ["Ga", 0.3333, 0.5, 0.4349], ["Ga", 0.5, 0.8333, 0.4349], ["Ga", 0.5, 0.3333, 0.4349], ["Ga", 0.6667, 0.6667, 0.4349], ["Ga", 0.8333, 1.0, 0.4349], ["Ga", 0.6667, 0.1667, 0.4349], ["Ga", 0.8333, 0.5, 0.4349], ["Ga", 0.0, 0.8333, 0.4349], ["Ga", 1.0, 0.3333, 0.4349], ["N", 0.0, 0.5, 0.4212], ["N", 0.1667, 0.8333, 0.4212], ["N", 0.0, 0.0, 0.4212], ["N", 0.1667, 0.3333, 0.4212], ["N", 0.3333, 0.6667, 0.4212], ["N", 0.3333, 0.1667, 0.4212], ["N", 0.5, 0.5, 0.4212], ["N", 0.6667, 0.8333, 0.4212], ["N", 0.5, 0.0, 0.4212], ["N", 0.6667, 0.3333, 0.4212], ["N", 0.8333, 0.6667, 0.4212], ["N", 0.8333, 0.1667, 0.4212], ["Ga", 0.0, 0.5, 0.3792], ["Ga", 0.1667, 0.8333, 0.3792], ["Ga", 0.0, 0.0, 0.3792], ["Ga", 0.1667, 0.3333, 0.3792], ["Ga", 0.3333, 0.6667, 0.3792], ["Ga", 0.3333, 0.1667, 0.3792], ["Ga", 0.5, 0.5, 0.3792], ["Ga", 0.6667, 0.8333, 0.3792], ["Ga", 0.5, 0.0, 0.3792], ["Ga", 0.6667, 0.3333, 0.3792], ["Ga", 0.8333, 0.6667, 0.3792], ["Ga", 0.8333, 0.1667, 0.3792], ["N", 0.1667, 0.6667, 0.3655], ["N", 0.3333, 1.0, 0.3655], ["N", 0.1667, 0.1667, 0.3655], ["N", 0.3333, 0.5, 0.3655], ["N", 0.5, 0.8333, 0.3655], ["N", 0.5, 0.3333, 0.3655], ["N", 0.6667, 0.6667, 0.3655], ["N", 0.8333, 1.0, 0.3655], ["N", 0.6667, 0.1667, 0.3655], ["N", 0.8333, 0.5, 0.3655], ["N", 0.0, 0.8333, 0.3655], ["N", 1.0, 0.3333, 0.3655], ["H", 0.3333, 1.0, 0.3436], ["H", 0.1667, 0.1667, 0.3436], ["H", 0.3333, 0.5, 0.3436], ["H", 0.5, 0.8333, 0.3436], ["H", 0.6667, 0.6667, 0.3436], ["H", 0.6667, 0.1667, 0.3436], ["H", 0.8333, 0.5, 0.3436], ["H", 0.0, 0.8333, 0.3436], ["H", 1.0, 0.3333, 0.3436], ["Ga", 0.001, 0.5041, 0.0002], ["Ga", 0.1661, 0.8337, 0.0002], ["Ga", 0.9996, 0.001, 0.0015], ["Ga", 0.1657, 0.3333, 0.9996], ["Ga", 0.3336, 0.671, 0.9988], ["Ga", 0.3268, 0.1671, 0.003], ["Ga", 0.5019, 0.5028, 0.9968], ["Ga", 0.667, 0.8377, 0.9992], ["Ga", 0.5013, 0.0039, 0.0], ["Ga", 0.6661, 0.3363, 0.0005], ["Ga", 0.8306, 0.668, 0.9983], ["Ga", 0.8337, 0.1692, 0.9999], ["N", 0.1676, 0.6679, 0.0141], ["N", 0.3329, 0.0017, 0.0138], ["N", 0.1629, 0.1672, 0.016], ["N", 0.3342, 0.5018, 0.0119], ["N", 0.5013, 0.8376, 0.0136], ["N", 0.4976, 0.3355, 0.013], ["N", 0.6658, 0.6695, 0.0128], ["N", 0.8336, 0.0025, 0.0136], ["N", 0.6664, 0.1697, 0.0142], ["N", 0.8319, 0.5035, 0.0136], ["N", 0.9981, 0.8329, 0.0134], ["N", 0.0007, 0.3362, 0.0133], ["Ga", 0.1672, 0.6666, 0.0557], ["Ga", 0.3335, 0.9997, 0.0559], ["Ga", 0.1659, 0.1669, 0.0568], ["Ga", 0.3339, 0.5004, 0.0546], ["Ga", 0.5003, 0.8337, 0.0554], ["Ga", 0.5003, 0.3347, 0.0555], ["Ga", 0.6666, 0.6669, 0.0549], ["Ga", 0.8331, 0.0002, 0.0557], ["Ga", 0.6667, 0.167, 0.0558], ["Ga", 0.8334, 0.5009, 0.0555], ["Ga", 0.9995, 0.8327, 0.0555], ["Ga", 0.0004, 0.3337, 0.0554], ["N", 0.0, 0.5, 0.0695], ["N", 0.1667, 0.8333, 0.0695], ["N", 0.0, 0.0, 0.0695], ["N", 0.1667, 0.3333, 0.0695], ["N", 0.3333, 0.6667, 0.0695], ["N", 0.3333, 0.1667, 0.0695], ["N", 0.5, 0.5, 0.0695], ["N", 0.6667, 0.8333, 0.0695], ["N", 0.5, 0.0, 0.0695], ["N", 0.6667, 0.3333, 0.0695], ["N", 0.8333, 0.6667, 0.0695], ["N", 0.8333, 0.1667, 0.0695], ["Ga", 0.0, 0.5, 0.1115], ["Ga", 0.1667, 0.8333, 0.1115], ["Ga", 0.0, 0.0, 0.1115], ["Ga", 0.1667, 0.3333, 0.1115], ["Ga", 0.3333, 0.6667, 0.1115], ["Ga", 0.3333, 0.1667, 0.1115], ["Ga", 0.5, 0.5, 0.1115], ["Ga", 0.6667, 0.8333, 0.1115], ["Ga", 0.5, 0.0, 0.1115], ["Ga", 0.6667, 0.3333, 0.1115], ["Ga", 0.8333, 0.6667, 0.1115], ["Ga", 0.8333, 0.1667, 0.1115], ["N", 0.1667, 0.6667, 0.1252], ["N", 0.3333, 1.0, 0.1252], ["N", 0.1667, 0.1667, 0.1252], ["N", 0.3333, 0.5, 0.1252], ["N", 0.5, 0.8333, 0.1252], ["N", 0.5, 0.3333, 0.1252], ["N", 0.6667, 0.6667, 0.1252], ["N", 0.8333, 1.0, 0.1252], ["N", 0.6667, 0.1667, 0.1252], ["N", 0.8333, 0.5, 0.1252], ["N", 0.0, 0.8333, 0.1252], ["N", 1.0, 0.3333, 0.1252], ["Ga", 0.1667, 0.6667, 0.1672], ["Ga", 0.3333, 1.0, 0.1672], ["Ga", 0.1667, 0.1667, 0.1672], ["Ga", 0.3333, 0.5, 0.1672], ["Ga", 0.5, 0.8333, 0.1672], ["Ga", 0.5, 0.3333, 0.1672], ["Ga", 0.6667, 0.6667, 0.1672], ["Ga", 0.8333, 1.0, 0.1672], ["Ga", 0.6667, 0.1667, 0.1672], ["Ga", 0.8333, 0.5, 0.1672], ["Ga", 0.0, 0.8333, 0.1672], ["Ga", 1.0, 0.3333, 0.1672], ["N", 0.0, 0.5, 0.181], ["N", 0.1667, 0.8333, 0.181], ["N", 0.0, 0.0, 0.181], ["N", 0.1667, 0.3333, 0.181], ["N", 0.3333, 0.6667, 0.181], ["N", 0.3333, 0.1667, 0.181], ["N", 0.5, 0.5, 0.181], ["N", 0.6667, 0.8333, 0.181], ["N", 0.5, 0.0, 0.181], ["N", 0.6667, 0.3333, 0.181], ["N", 0.8333, 0.6667, 0.181], ["N", 0.8333, 0.1667, 0.181], ["Ga", 0.0, 0.5, 0.223], ["Ga", 0.1667, 0.8333, 0.223], ["Ga", 0.0, 0.0, 0.223], ["Ga", 0.1667, 0.3333, 0.223], ["Ga", 0.3333, 0.6667, 0.223], ["Ga", 0.3333, 0.1667, 0.223], ["Ga", 0.5, 0.5, 0.223], ["Ga", 0.6667, 0.8333, 0.223], ["Ga", 0.5, 0.0, 0.223], ["Ga", 0.6667, 0.3333, 0.223], ["Ga", 0.8333, 0.6667, 0.223], ["Ga", 0.8333, 0.1667, 0.223], ["N", 0.1667, 0.6667, 0.2367], ["N", 0.3333, 1.0, 0.2367], ["N", 0.1667, 0.1667, 0.2367], ["N", 0.3333, 0.5, 0.2367], ["N", 0.5, 0.8333, 0.2367], ["N", 0.5, 0.3333, 0.2367], ["N", 0.6667, 0.6667, 0.2367], ["N", 0.8333, 1.0, 0.2367], ["N", 0.6667, 0.1667, 0.2367], ["N", 0.8333, 0.5, 0.2367], ["N", 0.0, 0.8333, 0.2367], ["N", 1.0, 0.3333, 0.2367], ["H", 0.3333, 1.0, 0.2586], ["H", 0.1667, 0.1667, 0.2586], ["H", 0.3333, 0.5, 0.2586], ["H", 0.5, 0.8333, 0.2586], ["H", 0.6667, 0.6667, 0.2586], ["H", 0.6667, 0.1667, 0.2586], ["H", 0.8333, 0.5, 0.2586], ["H", 0.0, 0.8333, 0.2586], ["H", 1.0, 0.3333, 0.2586], ["Sc", 0.819, 0.4953, 0.6639], ["O", 0.9945, 0.9966, 0.6415], ["O", 0.9842, 0.5063, 0.9609], ["O", 0.4682, 0.3226, 0.7773], ["Sc", 0.681, 0.1765, 0.663], ["O", 0.1248, 0.9189, 0.7658], ["O", 0.3522, 0.0245, 0.9131], ["O", 0.8116, 0.1713, 0.9609], ["O", 0.6456, 0.4994, 0.874], ["O", 0.4974, 0.6951, 0.8577], ["Sc", 0.007, 0.6799, 0.937], ["B", 0.8317, 0.135, 0.7097], ["O", 0.1753, 0.55, 0.856], ["O", 0.6782, 0.709, 0.9125], ["Sc", 0.329, 0.8499, 0.9357], ["O", 0.5581, 0.5318, 0.7522], ["B", 0.0281, 0.7345, 0.6539], ["O", 0.8376, 0.1584, 0.6415], ["Sc", 0.8526, 0.9805, 0.6659], ["O", 0.3852, 0.5499, 0.9024], ["O", 0.5092, 0.9931, 0.6425], ["O", 0.5248, 0.3124, 0.9105], ["O", 0.2175, 0.4092, 0.7506], ["B", 0.153, 0.2109, 0.8716], ["O", 0.1815, 0.7294, 0.7276], ["Sc", 0.6645, 0.5241, 0.9252], ["O", 0.7096, 0.0432, 0.6927], ["O", 0.0345, 0.9642, 0.7218], ["O", 0.9713, 0.4953, 0.7441], ["O", 0.658, 0.3356, 0.9603], ["Sc", 0.4696, 0.4938, 0.8648], ["O", 0.2061, 0.4518, 0.8063], ["Sc", 0.8362, 0.155, 0.8786], ["O", 0.5033, 0.6534, 0.6916], ["Sc", 0.8549, 0.862, 0.9335], ["Sc", 0.0291, 0.7084, 0.7584], ["O", 0.9349, 0.3504, 0.7943], ["O", 0.1549, 0.4488, 0.6921], ["O", 0.0289, 0.7164, 0.8505], ["Sc", 0.2022, 0.8314, 0.8241], ["O", 0.564, 0.876, 0.7446], ["O", 0.3729, 0.8561, 0.6943], ["O", 0.8828, 0.3628, 0.8615], ["Sc", 0.6878, 0.8403, 0.875], ["O", 0.4896, 0.839, 0.912], ["O", 0.5869, 0.1692, 0.7589], ["Sc", 0.1785, 0.2779, 0.7192], ["O", 0.2926, 0.2966, 0.8645], ["O", 0.6833, 0.0197, 0.8544], ["O", 0.3632, 0.6667, 0.6427], ["Sc", 0.0067, 0.3306, 0.6607], ["O", 0.3566, 0.8141, 0.8437], ["B", 0.1254, 0.0079, 0.7455], ["O", 0.3556, 0.6987, 0.96], ["O", 0.4176, 0.6852, 0.7798], ["Sc", 0.3378, 0.6838, 0.8852], ["O", 0.6633, 0.3301, 0.6412], ["Sc", 0.794, 0.3233, 0.7636], ["Sc", 0.0166, 0.5754, 0.8763], ["Sc", 0.0397, 0.3739, 0.8341], ["O", 0.1278, 0.6748, 0.7905], ["O", 0.8037, 0.9959, 0.9074], ["O", 0.9586, 0.1642, 0.6979], ["O", 0.2233, 0.1462, 0.746], ["Sc", 0.3579, 0.6352, 0.8248], ["O", 0.8713, 0.7228, 0.7346], ["Sc", 0.4593, 0.1752, 0.9413], ["O", 0.2211, 0.984, 0.8505], ["O", 0.2862, 0.1595, 0.9623], ["O", 0.8567, 0.3595, 0.6858], ["O", 0.9771, 0.8115, 0.9108], ["Sc", 0.8249, 0.3429, 0.9415], ["O", 0.0113, 0.6719, 0.6801], ["Sc", 0.6501, 0.6255, 0.7128], ["Sc", 0.5088, 0.8053, 0.6683], ["Sc", 0.5086, 0.0176, 0.8387], ["O", 0.6764, 0.8518, 0.6431], ["O", 0.6639, 0.4875, 0.6887], ["O", 0.3537, 0.1503, 0.643], ["Sc", 0.4938, 0.667, 0.9365], ["O", 0.4734, 0.4587, 0.6418], ["O", 0.9805, 0.4751, 0.6395], ["B", 0.4918, 0.7821, 0.7623], ["O", 0.5281, 0.5224, 0.9573], ["B", 0.5894, 0.4354, 0.7653], ["O", 0.4984, 0.0172, 0.9595], ["O", 0.0446, 0.2313, 0.8615], ["B", 0.9091, 0.8391, 0.7186], ["O", 0.1731, 0.3527, 0.6401], ["O", 0.1675, 0.82, 0.9611], ["O", 0.3888, 0.9998, 0.8036], ["Sc", 0.3357, 0.1306, 0.8789], ["O", 0.157, 0.8312, 0.6428], ["Sc", 0.6794, 0.3404, 0.8797], ["O", 0.5233, 0.1813, 0.8581], ["O", 0.5173, 0.1506, 0.6885], ["B", 0.1558, 0.1571, 0.9596], ["Sc", 0.5707, 0.0573, 0.7256], ["O", 0.6797, 0.8568, 0.9593], ["O", 0.9016, 0.6823, 0.6391], ["Sc", 0.3767, 0.4464, 0.7814], ["Sc", 0.3862, 0.1056, 0.7704], ["O", 0.4501, 0.5143, 0.8202], ["Sc", 0.486, 0.3228, 0.6695], ["O", 0.8487, 0.5, 0.9109], ["O", 0.7257, 0.1984, 0.9084], ["O", 0.3603, 0.9651, 0.7363], ["Sc", 0.6676, 0.0132, 0.9353], ["O", 0.8519, 0.8727, 0.8565], ["O", 0.0317, 0.0265, 0.9608], ["O", 0.1541, 0.2782, 0.9615], ["O", 0.1259, 0.097, 0.8877], ["O", 0.3378, 0.3367, 0.6928], ["Sc", 0.1117, 0.4895, 0.7739], ["Sc", 0.3363, 0.4902, 0.6669], ["Sc", 0.3528, 0.9939, 0.6639], ["O", 0.8147, 0.8315, 0.6984], ["O", 0.8031, 0.1776, 0.7344], ["O", 0.837, 0.6818, 0.9579], ["Sc", 0.0218, 0.8864, 0.8706], ["B", 0.3022, 0.8471, 0.72], ["O", 0.7185, 0.453, 0.7667], ["Sc", 0.053, 0.5431, 0.7051], ["O", 0.1702, 0.6909, 0.9073]]}, "structure_after_r2scan": {"lattice_angstrom": [[9.567, 5.524, 0.0], [-9.567, 5.524, 0.0], [0.0, 0.0, 46.594]], "sites_fractional": [["Ga", 0.0006, 0.4969, 0.6012], ["Ga", 0.1665, 0.8325, 0.6013], ["Ga", 0.0036, 0.0021, 0.6032], ["Ga", 0.1712, 0.3346, 0.6014], ["Ga", 0.3368, 0.665, 0.6035], ["Ga", 0.3357, 0.166, 0.6036], ["Ga", 0.4988, 0.4954, 0.6036], ["Ga", 0.6698, 0.8342, 0.6037], ["Ga", 0.5027, 0.9969, 0.6017], ["Ga", 0.667, 0.3339, 0.6009], ["Ga", 0.8428, 0.6716, 0.6006], ["Ga", 0.8367, 0.1639, 0.6011], ["N", 0.1698, 0.6664, 0.5893], ["N", 0.3355, 0.9982, 0.5892], ["N", 0.1713, 0.167, 0.589], ["N", 0.3375, 0.5018, 0.5881], ["N", 0.5026, 0.8315, 0.5887], ["N", 0.5, 0.331, 0.5883], ["N", 0.6695, 0.6654, 0.5906], ["N", 0.8348, 0.9976, 0.5881], ["N", 0.6685, 0.1659, 0.5888], ["N", 0.8341, 0.5002, 0.5878], ["N", 0.0053, 0.838, 0.5874], ["N", 0.0017, 0.3308, 0.5876], ["Ga", 0.1677, 0.6667, 0.5468], ["Ga", 0.3336, 0.0002, 0.5468], ["Ga", 0.1673, 0.1666, 0.547], ["Ga", 0.334, 0.5005, 0.5466], ["Ga", 0.5003, 0.8327, 0.5468], ["Ga", 0.4994, 0.3331, 0.5466], ["Ga", 0.6664, 0.6664, 0.5474], ["Ga", 0.8335, 0.9993, 0.5466], ["Ga", 0.667, 0.1665, 0.5465], ["Ga", 0.8334, 0.5, 0.5461], ["Ga", 0.0009, 0.8347, 0.546], ["Ga", 0.0003, 0.3328, 0.5462], ["N", 0.0, 0.5, 0.5327], ["N", 0.1667, 0.8333, 0.5327], ["N", 0.0, 0.0, 0.5327], ["N", 0.1667, 0.3333, 0.5327], ["N", 0.3333, 0.6667, 0.5327], ["N", 0.3333, 0.1667, 0.5327], ["N", 0.5, 0.5, 0.5327], ["N", 0.6667, 0.8333, 0.5327], ["N", 0.5, 0.0, 0.5327], ["N", 0.6667, 0.3333, 0.5327], ["N", 0.8333, 0.6667, 0.5327], ["N", 0.8333, 0.1667, 0.5327], ["Ga", 0.0, 0.5, 0.4907], ["Ga", 0.1667, 0.8333, 0.4907], ["Ga", 0.0, 0.0, 0.4907], ["Ga", 0.1667, 0.3333, 0.4907], ["Ga", 0.3333, 0.6667, 0.4907], ["Ga", 0.3333, 0.1667, 0.4907], ["Ga", 0.5, 0.5, 0.4907], ["Ga", 0.6667, 0.8333, 0.4907], ["Ga", 0.5, 0.0, 0.4907], ["Ga", 0.6667, 0.3333, 0.4907], ["Ga", 0.8333, 0.6667, 0.4907], ["Ga", 0.8333, 0.1667, 0.4907], ["N", 0.1667, 0.6667, 0.4769], ["N", 0.3333, 1.0, 0.4769], ["N", 0.1667, 0.1667, 0.4769], ["N", 0.3333, 0.5, 0.4769], ["N", 0.5, 0.8333, 0.4769], ["N", 0.5, 0.3333, 0.4769], ["N", 0.6667, 0.6667, 0.4769], ["N", 0.8333, 1.0, 0.4769], ["N", 0.6667, 0.1667, 0.4769], ["N", 0.8333, 0.5, 0.4769], ["N", 0.0, 0.8333, 0.4769], ["N", 1.0, 0.3333, 0.4769], ["Ga", 0.1667, 0.6667, 0.4349], ["Ga", 0.3333, 1.0, 0.4349], ["Ga", 0.1667, 0.1667, 0.4349], ["Ga", 0.3333, 0.5, 0.4349], ["Ga", 0.5, 0.8333, 0.4349], ["Ga", 0.5, 0.3333, 0.4349], ["Ga", 0.6667, 0.6667, 0.4349], ["Ga", 0.8333, 1.0, 0.4349], ["Ga", 0.6667, 0.1667, 0.4349], ["Ga", 0.8333, 0.5, 0.4349], ["Ga", 0.0, 0.8333, 0.4349], ["Ga", 1.0, 0.3333, 0.4349], ["N", 0.0, 0.5, 0.4212], ["N", 0.1667, 0.8333, 0.4212], ["N", 0.0, 0.0, 0.4212], ["N", 0.1667, 0.3333, 0.4212], ["N", 0.3333, 0.6667, 0.4212], ["N", 0.3333, 0.1667, 0.4212], ["N", 0.5, 0.5, 0.4212], ["N", 0.6667, 0.8333, 0.4212], ["N", 0.5, 0.0, 0.4212], ["N", 0.6667, 0.3333, 0.4212], ["N", 0.8333, 0.6667, 0.4212], ["N", 0.8333, 0.1667, 0.4212], ["Ga", 0.0, 0.5, 0.3792], ["Ga", 0.1667, 0.8333, 0.3792], ["Ga", 0.0, 0.0, 0.3792], ["Ga", 0.1667, 0.3333, 0.3792], ["Ga", 0.3333, 0.6667, 0.3792], ["Ga", 0.3333, 0.1667, 0.3792], ["Ga", 0.5, 0.5, 0.3792], ["Ga", 0.6667, 0.8333, 0.3792], ["Ga", 0.5, 0.0, 0.3792], ["Ga", 0.6667, 0.3333, 0.3792], ["Ga", 0.8333, 0.6667, 0.3792], ["Ga", 0.8333, 0.1667, 0.3792], ["N", 0.1667, 0.6667, 0.3655], ["N", 0.3333, 1.0, 0.3655], ["N", 0.1667, 0.1667, 0.3655], ["N", 0.3333, 0.5, 0.3655], ["N", 0.5, 0.8333, 0.3655], ["N", 0.5, 0.3333, 0.3655], ["N", 0.6667, 0.6667, 0.3655], ["N", 0.8333, 1.0, 0.3655], ["N", 0.6667, 0.1667, 0.3655], ["N", 0.8333, 0.5, 0.3655], ["N", 0.0, 0.8333, 0.3655], ["N", 1.0, 0.3333, 0.3655], ["H", 0.3333, 1.0, 0.3436], ["H", 0.1667, 0.1667, 0.3436], ["H", 0.3333, 0.5, 0.3436], ["H", 0.5, 0.8333, 0.3436], ["H", 0.6667, 0.6667, 0.3436], ["H", 0.6667, 0.1667, 0.3436], ["H", 0.8333, 0.5, 0.3436], ["H", 0.0, 0.8333, 0.3436], ["H", 1.0, 0.3333, 0.3436], ["Ga", 0.9982, 0.5023, 1.0], ["Ga", 0.1634, 0.8318, 0.0002], ["Ga", 0.9973, 0.9992, 0.0015], ["Ga", 0.1634, 0.3316, 0.9996], ["Ga", 0.3312, 0.6693, 0.9991], ["Ga", 0.3246, 0.1658, 0.003], ["Ga", 0.4999, 0.5014, 0.9969], ["Ga", 0.6645, 0.8358, 0.9992], ["Ga", 0.4989, 0.002, 0.0001], ["Ga", 0.6637, 0.3344, 0.0006], ["Ga", 0.8282, 0.6666, 0.9983], ["Ga", 0.8308, 0.1673, 0.9998], ["N", 0.165, 0.6662, 0.0141], ["N", 0.3307, 0.0002, 0.0137], ["N", 0.1608, 0.1657, 0.016], ["N", 0.3321, 0.5, 0.0119], ["N", 0.4993, 0.8361, 0.0137], ["N", 0.4955, 0.3341, 0.0131], ["N", 0.6637, 0.6681, 0.0128], ["N", 0.8317, 0.0011, 0.0135], ["N", 0.6641, 0.168, 0.0142], ["N", 0.8296, 0.5021, 0.0136], ["N", 0.9962, 0.8317, 0.0134], ["N", 0.9985, 0.3346, 0.0131], ["Ga", 0.1667, 0.6663, 0.0556], ["Ga", 0.3332, 0.9995, 0.0558], ["Ga", 0.1655, 0.1667, 0.0568], ["Ga", 0.3336, 0.5001, 0.0546], ["Ga", 0.5001, 0.8337, 0.0554], ["Ga", 0.5, 0.3346, 0.0554], ["Ga", 0.6664, 0.6668, 0.0549], ["Ga", 0.8328, 0.0001, 0.0555], ["Ga", 0.6663, 0.1668, 0.0557], ["Ga", 0.8331, 0.5008, 0.0554], ["Ga", 0.9992, 0.8325, 0.0554], ["Ga", 0.0, 0.3336, 0.0552], ["N", 0.0, 0.5, 0.0695], ["N", 0.1667, 0.8333, 0.0695], ["N", 0.0, 0.0, 0.0695], ["N", 0.1667, 0.3333, 0.0695], ["N", 0.3333, 0.6667, 0.0695], ["N", 0.3333, 0.1667, 0.0695], ["N", 0.5, 0.5, 0.0695], ["N", 0.6667, 0.8333, 0.0695], ["N", 0.5, 0.0, 0.0695], ["N", 0.6667, 0.3333, 0.0695], ["N", 0.8333, 0.6667, 0.0695], ["N", 0.8333, 0.1667, 0.0695], ["Ga", 0.0, 0.5, 0.1115], ["Ga", 0.1667, 0.8333, 0.1115], ["Ga", 0.0, 0.0, 0.1115], ["Ga", 0.1667, 0.3333, 0.1115], ["Ga", 0.3333, 0.6667, 0.1115], ["Ga", 0.3333, 0.1667, 0.1115], ["Ga", 0.5, 0.5, 0.1115], ["Ga", 0.6667, 0.8333, 0.1115], ["Ga", 0.5, 0.0, 0.1115], ["Ga", 0.6667, 0.3333, 0.1115], ["Ga", 0.8333, 0.6667, 0.1115], ["Ga", 0.8333, 0.1667, 0.1115], ["N", 0.1667, 0.6667, 0.1252], ["N", 0.3333, 1.0, 0.1252], ["N", 0.1667, 0.1667, 0.1252], ["N", 0.3333, 0.5, 0.1252], ["N", 0.5, 0.8333, 0.1252], ["N", 0.5, 0.3333, 0.1252], ["N", 0.6667, 0.6667, 0.1252], ["N", 0.8333, 1.0, 0.1252], ["N", 0.6667, 0.1667, 0.1252], ["N", 0.8333, 0.5, 0.1252], ["N", 0.0, 0.8333, 0.1252], ["N", 1.0, 0.3333, 0.1252], ["Ga", 0.1667, 0.6667, 0.1672], ["Ga", 0.3333, 1.0, 0.1672], ["Ga", 0.1667, 0.1667, 0.1672], ["Ga", 0.3333, 0.5, 0.1672], ["Ga", 0.5, 0.8333, 0.1672], ["Ga", 0.5, 0.3333, 0.1672], ["Ga", 0.6667, 0.6667, 0.1672], ["Ga", 0.8333, 1.0, 0.1672], ["Ga", 0.6667, 0.1667, 0.1672], ["Ga", 0.8333, 0.5, 0.1672], ["Ga", 0.0, 0.8333, 0.1672], ["Ga", 1.0, 0.3333, 0.1672], ["N", 0.0, 0.5, 0.181], ["N", 0.1667, 0.8333, 0.181], ["N", 0.0, 0.0, 0.181], ["N", 0.1667, 0.3333, 0.181], ["N", 0.3333, 0.6667, 0.181], ["N", 0.3333, 0.1667, 0.181], ["N", 0.5, 0.5, 0.181], ["N", 0.6667, 0.8333, 0.181], ["N", 0.5, 0.0, 0.181], ["N", 0.6667, 0.3333, 0.181], ["N", 0.8333, 0.6667, 0.181], ["N", 0.8333, 0.1667, 0.181], ["Ga", 0.0, 0.5, 0.223], ["Ga", 0.1667, 0.8333, 0.223], ["Ga", 0.0, 0.0, 0.223], ["Ga", 0.1667, 0.3333, 0.223], ["Ga", 0.3333, 0.6667, 0.223], ["Ga", 0.3333, 0.1667, 0.223], ["Ga", 0.5, 0.5, 0.223], ["Ga", 0.6667, 0.8333, 0.223], ["Ga", 0.5, 0.0, 0.223], ["Ga", 0.6667, 0.3333, 0.223], ["Ga", 0.8333, 0.6667, 0.223], ["Ga", 0.8333, 0.1667, 0.223], ["N", 0.1667, 0.6667, 0.2367], ["N", 0.3333, 1.0, 0.2367], ["N", 0.1667, 0.1667, 0.2367], ["N", 0.3333, 0.5, 0.2367], ["N", 0.5, 0.8333, 0.2367], ["N", 0.5, 0.3333, 0.2367], ["N", 0.6667, 0.6667, 0.2367], ["N", 0.8333, 1.0, 0.2367], ["N", 0.6667, 0.1667, 0.2367], ["N", 0.8333, 0.5, 0.2367], ["N", 0.0, 0.8333, 0.2367], ["N", 1.0, 0.3333, 0.2367], ["H", 0.3333, 1.0, 0.2586], ["H", 0.1667, 0.1667, 0.2586], ["H", 0.3333, 0.5, 0.2586], ["H", 0.5, 0.8333, 0.2586], ["H", 0.6667, 0.6667, 0.2586], ["H", 0.6667, 0.1667, 0.2586], ["H", 0.8333, 0.5, 0.2586], ["H", 0.0, 0.8333, 0.2586], ["H", 1.0, 0.3333, 0.2586], ["Sc", 0.8149, 0.4963, 0.6646], ["O", 0.9924, 0.9988, 0.6418], ["O", 0.976, 0.5011, 0.961], ["O", 0.462, 0.3211, 0.778], ["Sc", 0.6772, 0.1765, 0.6628], ["O", 0.1144, 0.9151, 0.7668], ["O", 0.3439, 0.0188, 0.9134], ["O", 0.8048, 0.1667, 0.9609], ["O", 0.6336, 0.4927, 0.8747], ["O", 0.4863, 0.6871, 0.8581], ["Sc", 0.9987, 0.6746, 0.937], ["B", 0.8237, 0.1327, 0.7096], ["O", 0.1647, 0.5414, 0.8564], ["O", 0.6696, 0.7046, 0.9125], ["Sc", 0.321, 0.8447, 0.9357], ["O", 0.5516, 0.5302, 0.7529], ["B", 0.0258, 0.7338, 0.654], ["O", 0.8343, 0.158, 0.6416], ["Sc", 0.8489, 0.9805, 0.6661], ["O", 0.3749, 0.5436, 0.9028], ["O", 0.5061, 0.9935, 0.6426], ["O", 0.5187, 0.3068, 0.9108], ["O", 0.2084, 0.4054, 0.7508], ["B", 0.14, 0.2009, 0.8721], ["O", 0.177, 0.7286, 0.7281], ["Sc", 0.6567, 0.5193, 0.9245], ["O", 0.7018, 0.0413, 0.6925], ["O", 0.0218, 0.9655, 0.7237], ["O", 0.9642, 0.4935, 0.744], ["O", 0.6519, 0.3294, 0.9606], ["Sc", 0.4565, 0.4858, 0.8654], ["O", 0.194, 0.4447, 0.8065], ["Sc", 0.8246, 0.1476, 0.8787], ["O", 0.4981, 0.6529, 0.692], ["Sc", 0.8484, 0.859, 0.9332], ["Sc", 0.02, 0.7045, 0.7585], ["O", 0.9232, 0.3452, 0.7944], ["O", 0.1503, 0.4457, 0.6925], ["O", 0.0217, 0.7094, 0.8508], ["Sc", 0.1929, 0.8262, 0.824], ["O", 0.5445, 0.8709, 0.745], ["O", 0.3674, 0.856, 0.6944], ["O", 0.8724, 0.3555, 0.8618], ["Sc", 0.6776, 0.8323, 0.8748], ["O", 0.4805, 0.8325, 0.9121], ["O", 0.5774, 0.1681, 0.7584], ["Sc", 0.1705, 0.276, 0.7193], ["O", 0.2805, 0.2873, 0.8658], ["O", 0.6715, 0.011, 0.8547], ["O", 0.3608, 0.6673, 0.643], ["Sc", 0.0029, 0.3306, 0.6607], ["O", 0.3465, 0.8069, 0.8435], ["B", 0.1153, 0.0062, 0.7469], ["O", 0.3502, 0.6952, 0.9604], ["O", 0.4053, 0.6783, 0.7803], ["Sc", 0.3284, 0.6782, 0.8853], ["O", 0.6618, 0.3316, 0.6414], ["Sc", 0.7846, 0.3209, 0.7634], ["Sc", 0.0068, 0.5674, 0.8765], ["Sc", 0.0285, 0.3658, 0.8342], ["O", 0.1171, 0.6696, 0.7904], ["O", 0.7943, 0.9897, 0.9071], ["O", 0.9505, 0.1622, 0.6978], ["O", 0.214, 0.1445, 0.7475], ["Sc", 0.3456, 0.6266, 0.8253], ["O", 0.8623, 0.7211, 0.7347], ["Sc", 0.4539, 0.1699, 0.9414], ["O", 0.2113, 0.9772, 0.8504], ["O", 0.2817, 0.1554, 0.9626], ["O", 0.8529, 0.3592, 0.6858], ["O", 0.9657, 0.8031, 0.9104], ["Sc", 0.8177, 0.3376, 0.9412], ["O", 0.0096, 0.672, 0.6803], ["Sc", 0.6441, 0.6241, 0.7136], ["Sc", 0.5058, 0.8058, 0.6689], ["Sc", 0.4989, 0.0102, 0.8387], ["O", 0.6732, 0.8523, 0.6433], ["O", 0.659, 0.487, 0.6892], ["O", 0.3514, 0.1504, 0.643], ["Sc", 0.4859, 0.6617, 0.9365], ["O", 0.4707, 0.4592, 0.6421], ["O", 0.978, 0.4755, 0.6397], ["B", 0.4755, 0.7761, 0.7627], ["O", 0.5231, 0.5193, 0.9574], ["B", 0.5831, 0.4342, 0.7662], ["O", 0.4916, 0.0115, 0.9596], ["O", 0.0334, 0.2233, 0.8618], ["B", 0.8996, 0.8393, 0.7193], ["O", 0.1701, 0.3536, 0.6402], ["O", 0.1598, 0.8143, 0.9611], ["O", 0.381, 0.995, 0.8034], ["Sc", 0.3244, 0.1228, 0.8792], ["O", 0.1549, 0.8303, 0.6428], ["Sc", 0.6691, 0.3336, 0.8794], ["O", 0.5121, 0.1723, 0.8587], ["O", 0.5136, 0.151, 0.6883], ["B", 0.1517, 0.1536, 0.9596], ["Sc", 0.5616, 0.0559, 0.7253], ["O", 0.6736, 0.853, 0.9593], ["O", 0.8989, 0.6824, 0.6394], ["Sc", 0.3668, 0.4413, 0.7816], ["Sc", 0.3779, 0.104, 0.7706], ["O", 0.4358, 0.5044, 0.8207], ["Sc", 0.4817, 0.3227, 0.67], ["O", 0.8394, 0.4938, 0.9109], ["O", 0.7152, 0.1916, 0.9086], ["O", 0.3493, 0.9688, 0.7351], ["Sc", 0.6598, 0.008, 0.9353], ["O", 0.8399, 0.8618, 0.856], ["O", 0.0271, 0.0233, 0.9608], ["O", 0.1509, 0.275, 0.9616], ["O", 0.1112, 0.0857, 0.8879], ["O", 0.3324, 0.3346, 0.6931], ["Sc", 0.1014, 0.4841, 0.7742], ["Sc", 0.3329, 0.4904, 0.6673], ["Sc", 0.3499, 0.9944, 0.664], ["O", 0.8065, 0.8316, 0.6988], ["O", 0.7948, 0.1747, 0.7343], ["O", 0.8322, 0.68, 0.9581], ["Sc", 0.0102, 0.877, 0.8701], ["B", 0.2947, 0.8478, 0.7198], ["O", 0.7126, 0.4527, 0.7679], ["Sc", 0.0498, 0.5418, 0.7054], ["O", 0.161, 0.6847, 0.9075]]}, "definitions": "The barrier for holes is the channel's valence edge less the insulator's, and that for electrons is the insulator's conduction edge less the channel's. By our own rule, the glass's valence edge passes over one filled level for every 20 anions, which in oxides usually puts it 0.2 to 0.7 eV under the highest, and with nitrogen can put it further. Its conduction edge passes over up to as many empty levels that are spread over fewer than ten atoms.", "run_times": ["r²SCAN and HSE06 on the channel's crystal (4 atoms): 11 s on 16 vCPUs (Intel Xeon).", "melt, quench and vibrations of the glass with PET-MAD, 6 runs (110 atoms): 2,205 to 3,128 s each on 4 vCPUs (AMD EPYC).", "r²SCAN relaxation of the glass in the DFT code, 6 runs (110 atoms): 104 to 653 s each on 16 vCPUs (AMD EPYC, Intel Xeon).", "levels of the glass in the DFT code, once with HSE06 and twice with dielectric-dependent PBE0, 6 runs (110 atoms): 317 to 787 s each on 16 vCPUs (AMD EPYC, Intel Xeon).", "melt and quench of the insulator on the channel with PET-MAD, 10 runs (292 atoms): 1,120 to 2,130 s each on 16 vCPUs (AMD EPYC, Intel Xeon).", "r²SCAN relaxation of the stack in the DFT code, 10 runs (382 atoms): 392 to 1,082 s each on 16 vCPUs (AMD EPYC, Intel Xeon)."]}